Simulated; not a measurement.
{"formula": "La2CrVS6", "space_group": "P2_1/c", "property": "relaxed structure and formation energy", "method": {"name": "r²SCAN", "program": "dft", "known_error": "On compounds other than oxides and halides in our tests, it missed measured formation enthalpies by 0.06 eV per atom and volumes by 1.6% on average. Its competing phases and elements may have used one too. Put on one zero, their energies agreed within 0.13 meV per atom in nine of ten, but about one magnetic run in fifty ended in another state."}, "notes": ["A learned potential took the relaxation's first steps, and DFT finished it. No distortion of lower symmetry was looked for, except any that an order of spins or orbitals brings, so the crystal may be unstable against one.", "The hull is built from a list of measured and predicted phases of these elements, in the same method. Most of those were relaxed by a learned potential and then loosely by DFT, which in a few left the potential's cell as it was.", "In our tests the cohesive energies of 22 transition metals missed by 0.4 eV per atom on average, and a compound carries its elements' errors in proportion.", "A label such as S1 counts that element's sites, in the structure's order.", "Our list of phases has no other structure of this formula, so none was compared.", "r²SCAN can choose the wrong magnetic order, or give one to a crystal that really has none."], "caution": "Some of these results are doubtful; see the notes after them.", "values": {"formation_energy_eV_per_atom": -1.822, "energy_above_hull_meV_per_atom": 19, "cohesive_energy_eV_per_atom": 5.2, "band_gap_eV": 0.41, "gap_is_direct": true, "least_direct_gap_eV": 0.41, "density_g_per_cm3": 4.6, "volume_Å3_per_atom": 20.7, "magnetic_order": "ferromagnetic", "kind_of_order_is_decided_in_this_method": true, "net_moment_μB_per_formula_unit": 5.0, "dimensions_of_bonding": 3, "is_polar": false, "nearest_neighbours_Å": {"Cr–S": 2.4, "V–S": 2.4, "La–S": 2.86}, "neighbours": {"La": "8 S at 2.86 to 3.17 Å [1 more S at 3.68 Å]", "Cr": "6 S (2 at 2.40, 2 at 2.45 and 2 at 2.47 Å) [CrS₆ octahedron]", "V": "6 S (2 at 2.40, 2 at 2.48 and 2 at 2.50 Å) [VS₆ octahedron, angles 87 to 93°]", "S1": "1 Cr at 2.47 Å, 1 V at 2.48 Å (Cr–S–V 146°) and 3 La (1 at 2.90, 1 at 2.99 and 1 at 3.17 Å)", "S2": "1 Cr at 2.45 Å, 1 V at 2.50 Å (Cr–S–V 146°) and 3 La (1 at 2.91, 1 at 3.02 and 1 at 3.17 Å)", "S3": "1 Cr at 2.40 Å, 1 V at 2.40 Å (Cr–S–V 149°) and 2 La at 2.86 and 2.89 Å"}, "shortest_distances_of_other_pairs_Å": {"La–Cr": 3.68, "La–V": 3.69}, "lowest_mixture_of_other_formulas": [{"formula": "LaCrS3", "space_group": "Pnma", "share_of_atoms": 0.5, "formation_energy_eV_per_atom": -1.802, "structure_is_from": "the Materials Project"}, {"formula": "LaVS3", "space_group": "Pnma", "share_of_atoms": 0.5, "formation_energy_eV_per_atom": -1.879, "structure_is_from": "the Materials Project"}], "energy_above_that_mixture_meV_per_atom": 19}, "structure": {"cell": {"a": 6.391, "b": 6.988, "c": 11.242, "beta": 124.45}, "sites": [["La", "4e", 0.215, 0.0914, 0.7491], ["Cr", "2a", 0, 0, 0], ["V", "2d", 0.5, 0, 0.5], ["S", "4e", 0.1366, 0.1954, 0.4518], ["S", "4e", 0.2687, 0.6909, 0.4545], ["S", "4e", 0.3478, 0.0171, 0.2497]], "relaxed_in": "r²SCAN", "before_relaxation": {"source": "a calculated one from the Alexandria database", "space_group": "P2_1/c", "cell": {"a": 6.34, "b": 7.01, "c": 11.187, "beta": 124.33}, "sites": [["La", "4e", 0.2105, 0.0958, 0.7489], ["Cr", "2a", 0, 0, 0], ["V", "2d", 0.5, 0, 0.5], ["S", "4e", 0.1346, 0.1933, 0.4525], ["S", "4e", 0.2723, 0.6904, 0.4543], ["S", "4e", 0.3491, 0.0155, 0.2501]]}}, "notes_on_the_results": {"notes": ["Through its 8 S, La shares faces with 1 Cr and 1 V, edges with 4 La, 2 Cr and 2 V, and corners with 6 La, 1 Cr and 1 V. Through its 6 S, Cr shares faces with 2 La, edges with 4 La, and corners with 2 La and 6 V. Through its 6 S, V shares faces with 2 La, edges with 4 La, and corners with 2 La and 6 Cr.", "The formation energy is relative to double hcp La, antiferromagnetic bcc Cr, bcc V and orthorhombic S₈.", "The band gap is direct, at the zone-boundary point k = (0.5, 0, 0). Both edges of the gap belong to the majority spin. Here k is in the reciprocal axes of the conventional cell.", "Without a U, the gap in r²SCAN of a compound with moments on an open d shell can be several times too narrow."]}, "run_times": {"relaxation_and_ground_state": ["The learned potential PET-OMat, first guess at the structure, which DFT may not use (20 atoms): 10 s on 4 vCPUs (AMD EPYC).", "r²SCAN single point, 2 runs (20 atoms): 22 s (54 k-points, light settings) and 34 s (24 k-points, spin-polarised) on 4 vCPUs (AMD EPYC).", "r²SCAN single point, 27 runs (spin-polarised): from 16 s (20 atoms, 54 k-points, light settings) to 2.6 min (80 atoms, 32 k-points) on 16 vCPUs (AMD EPYC), summing to 19 min.", "r²SCAN relaxation, 4 runs (spin-polarised): from 34 s (20 atoms, 54 k-points, 6 steps) to 3.5 min (80 atoms, 12 k-points, 5 steps) on 16 vCPUs (AMD EPYC), summing to 6.1 min.", "r²SCAN single point with band energies, 2 runs (20 atoms, 128 k-points, spin-polarised): 46 s (bands at 26 k-points) and 64 s (bands at 124 k-points) on 16 vCPUs (AMD EPYC).", "Together these used 7.4 vCPU-hours."]}}